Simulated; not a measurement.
{"property": "migration barrier of a dopant or an impurity", "host": "ZrSiO4", "host_structure": "zircon-type", "guest": "Cl", "defect": "interstitial Cl", "charge": -1, "unpaired_electrons": 0, "choice_of_charge": "A rough first look in r²SCAN tried the charges +1 and −1. This one was taken as the lowest of those over part of the gap. It needn't be the stable one at a given Fermi level.", "definition": "The highest point of the lowest path that was found on which the guest can travel without end in at least one direction, counted from the defect's lowest form (a form is a relaxed local minimum), at a fixed charge and spin. As for diffusion in equilibrium, the path needn't pass through that form, though a guest that starts there has to get out of it first. The guest may take a host atom's site while that atom stays beside it (within 3.3 Å for the lowest form, unless the path has a lower one, and about 4.7 Å on the way, or 0.3 Å more in the larger cell). It leaves out the energy to form the defect, and any trapping at others.", "method": "Plane-wave PAW DFT in our DFT code, on the host's r²SCAN lattice, with the supercell fixed and all atoms free. Forms were relaxed from many starts and joined by climbing-image elastic bands, in r²SCAN at 420 eV, in 96 sites with one mean-value k-point. The search then went on from its low forms and hops in 324 sites with the Γ point. In all it took 106 relaxations and 68 bands in r²SCAN. r²SCAN's barrier is from single points on the deciding structures, at 520 eV with one mean-value k-point. HSE06's adds to each of those the change from r²SCAN to HSE06 in the 96-site cell, where both relaxed the forms and the bands. HSE06 had no search of its own. The barrier has no spin polarisation. Single points at 420 eV, with the searches' k-points, then tested the lowest form and the highest saddle against r²SCAN's triplet and, if that lay under 2.5 eV above, against a start with opposite spins. Warnings about magnetism can come from those. A charged cell has a uniform background, and no correction, which would nearly cancel in a barrier. There is no zero-point, thermal, spin–orbit or added dispersion term.", "known_errors": "Against measured barriers of interstitials, r²SCAN missed 13 in covalent semiconductors, mostly silicon, by 0.11 eV on average (at worst 0.75 too low); 5 of H, Li and He in TiO₂, SnO₂ and In₂O₃ by 0.42 eV on average (at worst 1.15 too low); and 10 loosely measured ones, most in nitrides, by 0.43 eV on average (at worst 1.15 too low). HSE06 did about as well. None was of a halogen or in HfO₂, ZrO₂ or Al₂O₃, and a measured barrier can include trapping or be along a harder direction. The search can miss a lower form or path. A second one, with other random starts and twice the effort, moved 3 of 97 barriers by over 0.1 eV. VASP, on the same structures, came within 0.02 eV of 18 r²SCAN barriers of closed-shell defects in hosts with a gap, on average, and 0.11 at worst.", "doubts": ["Some of these results are doubtful; see the notes after them."], "migration_barrier_eV": {"r2SCAN": 0.06, "HSE06": 0.08}, "r2SCAN_barrier_is_for_travel": "along [0 0 1]", "directions": {"about": "These are r²SCAN's as relaxed, and those by extent count from form A. Directions and planes are in the conventional cell, and stand for their equivalents, which together may span more dimensions than one path does. All but the lowest had a lighter search, and so are upper bounds.", "r2SCAN_barriers_by_extent_of_travel_eV": {"along [0 0 1]": 0.06, "in all three dimensions": 0.3}}, "path": {"about": "Structures and energies here are r²SCAN's as relaxed, before the final single points, and energies count from form A. A letter stands for all of a form's copies by symmetry, and a hop may be taken either way. Up to five of the lowest forms are listed, with those on the path. Other atoms than those named may lie well off their sites.", "forms": {"A": {"r2SCAN_energy_eV": 0.0, "is": "Cl between the sites. Nearest to the guest are 1 Si at 2.29 Å, 5 O at 2.36 to 2.61 Å, 2 Zr at 2.50 to 2.54 Å and 1 Si at 2.82 Å."}, "B": {"r2SCAN_energy_eV": 0.07, "is": "Cl between the sites, with a displaced O atom 2.5 Å from it. Nearest to the guest are 1 Si at 2.12 Å, 1 Zr at 2.46 Å and 6 O at 2.46 to 2.62 Å."}, "C": {"r2SCAN_energy_eV": 0.11, "is": "Cl 0.7 Å from a site of O, with a displaced O atom 2.6 Å from it. Nearest to the guest are 1 Si at 2.21 Å, 2 Zr at 2.43 to 2.57 Å and 8 O at 2.60 to 2.76 Å."}, "D": {"r2SCAN_energy_eV": 0.17, "is": "Cl 0.7 Å from a site of O, with a displaced O atom 2.6 Å from it. Nearest to the guest are 1 Si at 2.26 Å, 2 Zr at 2.43 to 2.53 Å and 8 O at 2.59 to 2.76 Å."}}, "hops": [{"hop": 1, "between": ["A", "A"], "largest_moves": "Cl by 0.7 Å", "r2SCAN_energies_along_it_eV": [0.0, 0.03, 0.06, 0.03, 0.0], "is_the_highest": true}, {"hop": 2, "between": ["A", "A"], "largest_moves": "Cl by 1.1 Å", "r2SCAN_energies_along_it_eV": [0.0, 0.04, 0.05, 0.04, 0.0]}], "a_sequence_of_hops_that_repeats": [1, 2], "at_the_highest_saddle": "Nearest to the guest are 1 Si at 2.26 Å, 4 O at 2.42 to 2.45 Å, 3 Zr at 2.57 to 2.76 Å and 2 O at 2.76 Å."}, "r2SCAN_as_relaxed_by_sites_in_the_supercell_eV": {"96": 0.07, "324": 0.06, "96, for the larger cell's form and saddle": 0.07}, "structures": {"about": "The cells are the host's r²SCAN ones. The atoms are those within 4.5 Å of the guest, in Å from it, as r²SCAN relaxed them. The saddle needn't lie beside the lowest form.", "space_group": "I4_1/amd (141)", "conventional_cell_ang": [[6.624, 0.0, 0.0], [0.0, 6.624, 0.0], [0.0, 0.0, 5.988]], "supercell_ang": [[-9.935, 9.935, 8.982], [9.935, -9.935, 8.982], [9.935, 9.935, -8.982]], "lowest_form": ["Cl 0.00 0.00 0.00", "Si -1.75 -1.46 -0.23", "O -0.71 -2.04 0.96", "O 2.28 -0.13 -0.84", "O -0.54 2.41 0.19", "O -2.04 -0.27 -1.41", "Zr 1.65 -1.42 1.24", "Zr 1.65 1.92 -0.26", "O 1.84 0.72 1.70", "Si 1.75 -1.35 -1.76", "O -1.64 0.74 2.28", "O 0.40 1.91 -2.17", "Si -1.70 2.01 1.25", "O 0.45 -1.29 -2.77", "O 1.62 -2.56 -0.67", "Zr -1.72 1.94 -1.74", "O -2.98 -1.34 0.83", "O 0.40 -1.35 3.13", "O -1.73 -2.64 -1.37", "O -2.92 1.90 0.17", "Zr -1.72 -1.46 2.73", "Si 1.68 1.93 2.75", "Zr -1.71 -1.39 -3.22", "O 1.66 3.15 1.68", "O -1.69 0.71 -3.66", "Si 1.61 1.94 -3.25", "O 3.75 -1.46 0.87", "O 2.85 2.05 -2.20", "O 1.64 -3.50 1.67", "O 3.75 1.99 0.15", "O 0.42 1.92 3.79", "O -1.80 3.17 2.38", "O 2.87 -1.55 -2.92", "O 1.63 4.03 -0.67", "O 2.84 -1.42 3.18"], "highest_saddle": ["Cl 0.00 0.00 0.00", "Si 1.60 1.60 0.00", "O 2.05 0.48 1.20", "O 0.48 2.05 -1.20", "O 0.29 -2.38 -0.53", "O -2.38 0.29 0.53", "Zr -1.82 -1.82 0.00", "O -0.58 -1.88 1.93", "O -1.88 -0.58 -1.93", "Zr 1.52 -1.77 1.47", "Zr -1.77 1.52 -1.47", "Si 1.49 -1.89 -1.51", "Si -1.89 1.49 1.51", "O 1.43 -0.61 -2.53", "O -0.61 1.44 2.53", "O 2.70 -1.75 -0.42", "O -1.75 2.70 0.42", "O 2.80 1.52 -1.10", "O 1.52 2.80 1.10", "Zr 1.58 1.55 2.98", "Zr 1.55 1.58 -2.98", "O 1.49 -0.56 3.40", "O -0.56 1.49 -3.40", "Si -1.80 -1.83 3.00", "Si -1.83 -1.80 -3.00", "O -1.89 -3.03 -1.94", "O -3.03 -1.89 1.94", "O -1.84 -3.91 0.41", "O -3.91 -1.84 -0.41", "O 1.66 -3.03 -2.66", "O -3.03 1.66 2.66", "O 1.60 -3.90 1.12", "O -3.90 1.60 -1.12", "O 3.62 -1.81 1.92", "O -1.81 3.62 -1.92", "O -1.82 -0.59 4.05", "O -0.59 -1.82 -4.05"]}, "notes_on_the_results": {"doubts": ["In r²SCAN a form with the displaced host atom further from the guest, or the host further rearranged, lies up to 0.5 eV below the lowest compact form. It isn't the zero here, so the barrier may be too low by that much, or the defect may break up before it travels."]}, "warnings_in_any_run_including_those_set_aside": {"cutoff_below_recommended": "The cutoff of 420 eV is below the recommended 500 eV.", "changed_orbitals": "An atom's p, d or f electrons moved to other orbitals or atoms between two SCF runs.", "neb_end_point": "The last end point is at least 0.301 eV higher than another geometry on the same side of the energy maximum, so the barrier from this end point is underestimated.", "lost_moment": "An atom or the cell lost its initial magnetic moment."}, "run_times": ["a first look at one charge, with several r²SCAN relaxations side by side, in our DFT code (97 atoms): 286 s on 16 vCPUs (AMD EPYC).", "a stretch of the search, which is many r²SCAN relaxations and elastic bands, in our DFT code, 3 runs (97 to 325 atoms): 1,332 to 4,452 s each on 16 vCPUs (AMD EPYC).", "r²SCAN single point, in our DFT code, 2 runs (97 atoms): 18 s each on 16 vCPUs (AMD EPYC).", "r²SCAN single point, at the higher cutoff and on the finer mesh, in our DFT code, 5 runs (325 atoms): 102 to 116 s each on 16 vCPUs (AMD EPYC).", "relaxations in r²SCAN and then in HSE06, in our DFT code, 3 runs (97 atoms): 78 to 89 s each on 16 vCPUs (AMD EPYC).", "elastic bands in r²SCAN and then in HSE06, with their ends' relaxations, in our DFT code, 2 runs (97 atoms): 282 to 299 s each on 16 vCPUs (AMD EPYC).", "HSE06 single point, in our DFT code (97 atoms): 66 s on 16 vCPUs (AMD EPYC).", "r²SCAN single points that test a closed shell against spin-polarised states, in our DFT code, 3 runs (97 to 325 atoms): 54 to 219 s each on 16 vCPUs (AMD EPYC)."]}